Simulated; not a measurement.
{"formula": "Li13Cd3", "space_group": "Amm2", "property": "plasma frequency and Fermi velocity", "method": {"name": "r²SCAN", "program": "The DFT code and BoltzTraP2 26.3.1", "known_error": "In our tests on 28 metals, its plasma frequencies missed the measured ones by 13% in the median and were mostly too high, most of all in the magnets Fe and FeSn, at 1.7 and 2.6 times the measured."}, "notes": ["BoltzTraP2 interpolated the bands from 5842 irreducible k-points. The sums over the Fermi surface are at 300 K, without spin–orbit coupling. The plasma frequency is Drude's, unscreened. All electrons are taken to have one mean free path λ, which isn't calculated. Correlations that make electrons heavier are left out."], "structure": {"cell": {"a": 8.785, "b": 7.974, "c": 8.676}, "sites": [["Li", "2a", 0, 0, 0], ["Li", "2a", 0, 0, 0.4707], ["Li", "2b", 0.5, 0, 0.4727], ["Li", "4c", 0.2579, 0, 0.7428], ["Li", "4d", 0, 0.2496, 0.2352], ["Li", "4e", 0.5, 0.2437, 0.235], ["Li", "8f", 0.2561, 0.2494, 0.9856], ["Cd", "2b", 0.5, 0, 0.9841], ["Cd", "4c", 0.2483, 0, 0.2351]], "relaxed_in": "r²SCAN", "starting_structure": "a calculated one from the Alexandria database"}, "values": {"plasma_frequency_eV": 4.75, "rms_fermi_velocity_1e5_m_per_s": 6.49, "resistivity_times_mean_free_path_1e-16_ohm_m2": 15.2, "lowest_plasma_frequency_eV": 4.52, "highest_plasma_frequency_eV": 4.93, "resistivity_times_mean_free_path_along_best_axis_1e-16_ohm_m2": 14.5, "resistivity_times_mean_free_path_along_worst_axis_1e-16_ohm_m2": 16.0}, "ground_state": {"method": "r²SCAN", "program": "dft", "energy_above_hull_meV_per_atom": 12, "magnetic_order": "none"}, "notes_on_the_results": {"notes": ["The plasma frequency is 4.93 eV along a, 4.80 along b and 4.52 along c, with a root mean square of 4.75. On their own k-mesh, these sums have 0.39 states per eV and atom at the Fermi level.", "The resistivity times λ is 14.5 × 10⁻¹⁶ Ω m² along b, 15.1 along a and 16.0 along c, with a harmonic mean of 15.2."]}, "run_times": {"this_property": ["r²SCAN single point with band energies, 13 runs (16 atoms, 150 k-points): from 12 s (bands at 55 k-points) to 2.3 min (bands at 1,947 k-points) on 16 vCPUs (Intel Xeon), summing to 13 min.", "BoltzTraP2, band interpolation and Boltzmann transport, 5 runs (16 atoms, 7 bands): from 4 s (55 irreducible k-points) to 24 s (2,160 irreducible k-points) on 4 vCPUs (AMD EPYC), summing to 44 s.", "BoltzTraP2, band interpolation and Boltzmann transport (16 atoms, 7 bands, 5,842 irreducible k-points): 2.0 min on 32 vCPUs (Intel Xeon).", "Together these used 4.5 vCPU-hours."]}}